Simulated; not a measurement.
{"formula": "Nb2O5", "space_group": "C2", "property": "band gap's change with temperature", "method": {"name": "the non-adiabatic theory of Allen, Heine and Cardona, with r²SCAN's electrons and harmonic phonons from displaced atoms in a supercell", "program": "VASP 6.6.1, with our DFT code for the Born charges and the electronic permittivity; phonopy 4.13.0 to test the phonons; and our own scripts for the force constants", "known_error": "In our tests on tetrahedral group IV, III–V and II–VI semiconductors, 12 slopes near 300 K were typically 12% off measurement, mostly too gentle, and 15 zero-point shifts 40% off (most against the values in Miglio et al., arXiv:2011.12765), mostly too large in size, but other crystals may err far more: in LiH the method missed nearly all of the gap's measured fall from 0 to 300 K."}, "notes": ["The remaining notes are on the crystal's structure and ground state.", "The gap in r²SCAN is typically 20 to 30% too narrow, by our tests."], "caution": "The crystal's structure or ground state is in some doubt; see the notes after the results.", "structure": {"cell": {"a": 6.089, "b": 5.152, "c": 5.763, "beta": 118.44}, "sites": [["Nb", "4c", 0.1908, 0, 0.7944], ["O", "2a", 0, 0.2421, 0], ["O", "4c", 0.0765, 0.6739, 0.8529], ["O", "4c", 0.1758, 0.0224, 0.4633]], "relaxed_in": "r²SCAN", "starting_structure": "a calculated one from the Materials Project"}, "values": {"slope_at_300_K_meV_per_K": null, "zero_point_shift_meV": null, "shift_at_300_K_meV": null}, "ground_state": {"method": "r²SCAN", "program": "our DFT code", "energy_above_hull_meV_per_atom": 354, "band_gap_eV": 2.31, "magnetic_order": "none"}, "notes_on_the_results": {"notes": ["No shift is given. In r²SCAN it has an imaginary phonon, of 19i meV, away from Γ, so there are no harmonic vibrations to average over. That phonon's wave vector is (1, 0, 0), in the reciprocal axes of the cell that is given. Anharmonicity, which is left out, may still hold a warm crystal in this structure.", "The remaining notes are on the crystal's structure and ground state.", "The crystal lies 354 meV per atom above another structure of this formula, a measured one (COD 1528678) in space group C2/c."]}, "run_times": {"this_property": ["Our DFT code, r²SCAN single point (7 atoms, 192 k-points): 8 s on 4 vCPUs (AMD EPYC).", "Our DFT code, r²SCAN DFPT permittivity and Born charges with their ground state (7 atoms, 192 k-points, further k-points of its own for the field's response): 17 s on 4 vCPUs (Intel Xeon 6975P-C).", "The learned potential PET-OMAD, relaxation, and quasi-harmonic phonons in supercells (7-atom unit cell): 87 s on 4 vCPUs (Intel Xeon).", "The learned potential PET-MAD, relaxation, and quasi-harmonic phonons in supercells (7-atom unit cell): 3.2 min on 4 vCPUs (Intel Xeon)."]}}